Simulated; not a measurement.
{"formula": "Sr2RhZn4Ga3", "space_group": "P-4m2", "property": "plasma frequency and Fermi velocity", "method": {"name": "r²SCAN", "program": "The DFT code and BoltzTraP2 26.3.1", "known_error": "In our tests on 28 metals, its plasma frequencies missed the measured ones by 13% in the median and were mostly too high, most of all in the magnets Fe and FeSn, at 1.7 and 2.6 times the measured."}, "notes": ["BoltzTraP2 interpolated the bands from 252 irreducible k-points. The sums over the Fermi surface are at 300 K, without spin–orbit coupling. The plasma frequency is Drude's, unscreened. All electrons are taken to have one mean free path λ, which isn't calculated. Correlations that make electrons heavier are left out."], "values": {"plasma_frequency_eV": 4.64, "rms_fermi_velocity_1e5_m_per_s": 6.41, "resistivity_times_mean_free_path_1e-16_ohm_m2": 15.3, "lowest_plasma_frequency_eV": 2.33, "highest_plasma_frequency_eV": 5.44, "resistivity_times_mean_free_path_along_best_axis_1e-16_ohm_m2": 11.4, "resistivity_times_mean_free_path_along_worst_axis_1e-16_ohm_m2": 47.8}, "structure": {"cell": {"a": 4.278, "c": 10.76}, "sites": [["Sr", "2g", 0, 0.5, 0.2469], ["Rh", "1a", 0, 0, 0], ["Zn", "1c", 0.5, 0.5, 0.5], ["Zn", "1d", 0, 0, 0.5], ["Zn", "2g", 0, 0.5, 0.873], ["Ga", "1b", 0.5, 0.5, 0], ["Ga", "2g", 0, 0.5, 0.6329]], "relaxed_in": "r²SCAN", "starting_structure": "a calculated one from the Alexandria database"}, "ground_state": {"method": "r²SCAN", "program": "dft", "energy_above_hull_meV_per_atom": 88, "magnetic_order": "none"}, "notes_on_the_results": {"notes": ["The plasma frequency is 5.44 eV in the ab plane and 2.33 along c, with a root mean square of 4.64. On their own k-mesh, these sums have 0.39 states per eV and atom at the Fermi level.", "The resistivity times λ is 11.4 × 10⁻¹⁶ Ω m² in the ab plane and 47.8 along c, with a harmonic mean of 15.3."]}, "run_times": {"this_property": ["r²SCAN single point with band energies (10 atoms, 256 k-points, bands at 50 k-points): 35 s on 4 vCPUs (Intel Xeon).", "r²SCAN single point with band energies, 4 runs (10 atoms, 256 k-points): from 22 s (bands at 112 k-points) to 73 s (bands at 320 k-points) on 16 vCPUs (Intel Xeon), summing to 2.7 min.", "BoltzTraP2, band interpolation and Boltzmann transport, 3 runs (10 atoms, 6 bands): from 6 s (50 irreducible k-points) to 11 s (112 irreducible k-points) on 4 vCPUs, summing to 23 s.", "Together these used 47 vCPU-minutes."]}}